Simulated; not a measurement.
{"formula": "TiNb2Ge", "space_group": "Cmcm", "property": "relaxed structure and formation energy", "method": {"name": "r²SCAN", "program": "dft", "known_error": "On alloys and other crystals with few anions or none in our tests, it missed measured formation enthalpies by 0.05 eV per atom and volumes by 1.5% on average. Its competing phases and elements may have used any of our builds. Put on one zero, their energies agreed within 0.13 meV per atom in nine of ten, but about one magnetic run in fifty ended in another state."}, "notes": ["A learned potential took the relaxation's first steps, and DFT finished it. No distortion of lower symmetry was looked for, except any that an order of spins or orbitals brings, so the crystal may be unstable against one.", "The hull is built from a list of measured and predicted phases of these elements, in the same method. Most of those were relaxed by a learned potential and then loosely by DFT, which in a few left the potential's cell as it was.", "In our tests the cohesive energies of 22 transition metals missed by 0.4 eV per atom on average, and a compound carries its elements' errors in proportion.", "The states at the Fermi level are averaged over about 0.1 eV.", "A label such as Nb1 counts that element's sites, in the structure's order.", "The formation energy is relative to ω-Ti (lower in r²SCAN than its usual form), bcc Nb and diamond Ge.", "Our list of phases has no other structure of this formula, so none was compared."], "values": {"formation_energy_eV_per_atom": -0.411, "energy_above_hull_meV_per_atom": 56, "cohesive_energy_eV_per_atom": 5.77, "band_gap_eV": 0.0, "states_at_fermi_level_per_eV_per_atom": 0.64, "unenhanced_sommerfeld_coefficient_mJ_per_K2_per_mol_of_atoms": 1.5, "density_g_per_cm3": 7.36, "volume_Å3_per_atom": 17.28, "magnetic_order": "none", "dimensions_of_bonding": 3, "is_polar": false, "nearest_neighbours_Å": {"Ti–Ge": 2.61, "Nb–Nb": 2.7}, "neighbours": {"Ti": "5 Ge (1 at 2.61 and 4 at 2.73 Å), 4 Nb (2 at 2.98 and 2 at 3.28 Å) and 6 Ti (4 at 3.45 and 2 at 3.52 Å)", "Nb1": "10 Nb (4 at 2.70 and 6 at 3.05 to 3.52 Å), 2 Ge at 2.83 Å and 2 Ti at 2.98 Å", "Nb2": "10 Nb (4 at 2.70, 4 at 3.05 to 3.10 and 2 at 3.52 Å), 2 Ge at 2.75 Å and 2 Ti at 3.28 Å", "Ge": "5 Ti (1 at 2.61 and 4 at 2.73 Å) and 4 Nb (2 at 2.75 and 2 at 2.83 Å)"}, "shortest_distances_of_other_pairs_Å": {"Ge–Ge": 3.52}, "lowest_mixture_of_other_formulas": [{"formula": "TiNbGe", "space_group": "P-62m", "share_of_atoms": 0.75, "formation_energy_eV_per_atom": -0.622, "structure_is_from": "OQMD"}, {"formula": "Nb", "share_of_atoms": 0.25}], "energy_above_that_mixture_meV_per_atom": 56}, "structure": {"cell": {"a": 3.521, "b": 19.228, "c": 4.083}, "sites": [["Ti", "4c", 0, 0.1939, 0.25], ["Nb", "4c", 0, 0.5688, 0.25], ["Nb", "4c", 0, 0.9395, 0.25], ["Ge", "4c", 0, 0.3295, 0.25]], "relaxed_in": "r²SCAN", "before_relaxation": {"source": "a calculated one from the Alexandria database", "space_group": "Cmcm", "cell": {"a": 3.515, "b": 19.284, "c": 4.146}, "sites": [["Ti", "4c", 0, 0.1935, 0.25], ["Nb", "4c", 0, 0.5692, 0.25], ["Nb", "4c", 0, 0.9401, 0.25], ["Ge", "4c", 0, 0.3293, 0.25]]}}, "notes_on_the_results": {"notes": ["No lower state came from starting with parallel or opposed spins."]}, "run_times": {"relaxation_and_ground_state": ["The learned potential PET-MAD, first guess at the structure, which DFT may not use (8 atoms): 17 s on 4 vCPUs (AMD EPYC).", "r²SCAN single point, 7 runs (8 atoms): from 9 s (240 k-points, light settings) to 26 s (240 k-points, spin-polarised, light settings) on 4 vCPUs (AMD EPYC), summing to 2.0 min.", "r²SCAN single point, 4 runs (16 atoms, 120 k-points, spin-polarised, light settings): 12 to 20 s each on 16 vCPUs (AMD EPYC), summing to 66 s.", "r²SCAN relaxation (8 atoms, 384 k-points, 8 steps): 18 s on 16 vCPUs (AMD EPYC).", "r²SCAN single point with band energies (8 atoms, 384 k-points, bands at 292 k-points): 13 s on 16 vCPUs (AMD EPYC).", "Together these used 35 vCPU-minutes."]}}